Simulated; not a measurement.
{"formula": "Ba2CoRhGa6", "space_group": "R-3m", "property": "magnetic ground state among collinear orders", "method": {"name": "r²SCAN", "program": "dft", "known_error": "On metals of V to Ni other than oxides and halides in our tests, it told rightly whether a magnet has a net moment or is an antiferromagnet in 82 of 96, made strong magnets' net moments 14% too large on average, and gave moments to 13 of 22 that have no magnetic order. Its competing phases and elements may have used any of our builds. Put on one zero, their energies agreed within 0.13 meV per atom in nine of ten, but about one magnetic run in fifty ended in another state."}, "notes": ["The moments are spins alone, and a site's is that within a sphere whose radius is about 0.4 of its atom's shortest bond.", "r²SCAN puts the magnetic metals Cr, Fe and Co too low in energy beside many of their compounds, so one that has been made can seem unstable, most of all where that element is among its competing phases.", "Plain r²SCAN's moments in the antiferromagnetic metals that we tested were about right where the measured ones are large, but 1 to 2 μB too high where those are about 2 μB or less. Plain r²SCAN also gives moments, small or large, to many metals that have no magnetic order."], "caution": "Some of these results are doubtful; see the notes after them.", "values": {"magnetic_order": "antiferromagnetic", "kind_of_order_is_decided_in_this_method": true, "net_moment_μB_per_formula_unit": 0.0, "site_moments_μB": {"Co": [0.83, -0.83]}, "list_of_orders": [{"order": "the ground state's order (spins opposed in 2/3 of the Co–Co pairs at 6.45 Å and 2/3 at 6.95 Å)", "energy_meV_per_magnetic_atom": -7.7}, {"order": "parallel spins", "energy_meV_per_magnetic_atom": 0}, {"order": "spins opposed in 2/3 of the Co–Co pairs at 6.45 Å and 1/3 at 6.95 Å", "energy_meV_per_magnetic_atom": 7.6}, {"order": "spins opposed in none of the Co–Co pairs at 6.45 Å and all at 6.95 Å", "energy_meV_per_magnetic_atom": 11.1}]}, "structure": {"cell": {"a": 6.459, "c": 17.547}, "sites": [["Ba", "6c", 0, 0, 0.2108], ["Co", "3a", 0, 0, 0], ["Rh", "3b", 0, 0, 0.5], ["Ga", "18h", 0.1429, 0.8571, 0.6107]], "relaxed_in": "r²SCAN", "starting_structure": "a calculated one from the Alexandria database"}, "ground_state": {"method": "r²SCAN", "program": "dft", "energy_above_hull_meV_per_atom": 33}, "notes_on_the_results": {"notes": ["By their coarse meshes of k-points, the list's energies can be several meV off.", "Spins are opposed in 2/3 of the Co–Co pairs at 6.46 Å and in 2/3 at 6.94 Å. The spins form alternating (012) layers, 4.7 Å apart. With its spins parallel, the net moment is 0.98 μB per formula unit, which counts the spin outside the spheres too.", "This is the lowest state found from five collinear starts. The list's distances and energies, per Co, are from rougher runs with fewer k-points, on the structure relaxed from parallel spins. With the two compared states relaxed and with the full k-points, this state lies 7.9 meV per Co below parallel spins. The list leaves out the state without moments, which lies at +28."]}}